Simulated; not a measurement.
{"formula": "K2OsNCl5", "space_group": "Pnma", "property": "band gap", "method": {"name": "HSE06, without phonons or spin–orbit coupling, but for the values that name the coupling", "program": "dft", "known_error": "In our tests on 13 compounds of Ru, Rh or Os without moments, to which it gave under 2.3 eV, HSE06's gap was always wider than the measured one, by 0.35 eV on average."}, "notes": ["If this gap lies between the filled and the empty d levels of Os, excitations within that shell can absorb light far below it.", "The change that spin–orbit coupling makes to the gap is from HSE06 made self-consistent with it."], "values": {"band_gap_eV": 3.34, "gap_type": "direct", "valence_top_at": "Γ", "conduction_bottom_at": "Γ", "least_direct_gap_eV": 3.34, "band_gap_with_spin_orbit_eV": 3.3, "least_direct_gap_with_spin_orbit_eV": 3.3}, "structure": {"cell": {"a": 13.258, "b": 9.89, "c": 6.854}, "sites": [["K", "8d", 0.1471, 0.001, 0.1644], ["Os", "4c", 0.4106, 0.25, 0.164], ["N", "4c", 0.0051, 0.25, 0.4873], ["Cl", "4c", 0.0005, 0.25, 0.0373], ["Cl", "4c", 0.2511, 0.25, 0.4], ["Cl", "4c", 0.2814, 0.25, 0.9246], ["Cl", "8d", 0.1048, 0.5119, 0.6888]], "relaxed_in": "r²SCAN", "starting_structure": "a measured one from the Crystallography Open Database"}, "ground_state": {"method": "r²SCAN", "program": "dft", "energy_above_hull_meV_per_atom": 79, "band_gap_eV": 2.11, "band_gap_with_spin_orbit_eV": 2.07, "magnetic_order": "none"}, "run_times": {"this_property": ["HSE06 single point with band energies (36 atoms, 12 k-points, bands at 6 k-points): 40 s on 32 vCPUs (AMD EPYC).", "HSE06 single point (36 atoms, 4 k-points): 21 s on 16 vCPUs (AMD EPYC).", "HSE06+SOC single point (36 atoms, 4 k-points): 59 s on 32 vCPUs (AMD EPYC).", "Together these used 58 vCPU-minutes."]}}